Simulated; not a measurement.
{"formula": "MnFeF5", "space_group": "C2/c", "property": "band gap", "method": {"name": "HSE06, without phonons or spin–orbit coupling", "program": "dft", "known_error": "In our tests on 44 magnetic insulators of 3d metals, HSE06 missed the measured gap, mostly an edge of absorption, by 0.7 eV on average, and was usually too wide."}, "notes": ["The least direct gap is taken within one spin.", "Excitations within a partly filled d shell can absorb light far below this gap.", "Coordinates of k are in the reciprocal axes of the conventional cell.", "The remaining notes are on the crystal's structure and ground state.", "A non-collinear magnetic order, of which none was calculated, may be lower.", "r²SCAN+U can choose the wrong magnetic order, or give one to a crystal that really has none."], "values": {"band_gap_eV": 2.69, "gap_type": "indirect", "valence_top_at": "Γ", "conduction_bottom_at": "zone-boundary point k = (0.5, 0.5, 0)", "least_direct_gap_eV": 2.73, "least_direct_gap_at": "Γ", "sizes_of_the_largest_moments_within_atomic_spheres_μB": {"Mn": 4.16, "Fe": 4.08, "F": 0.11}}, "structure": {"cell": {"a": 8.672, "b": 6.299, "c": 7.5, "beta": 115.89}, "sites": [["Mn", "4e", 0, 0.4653, 0.25], ["Fe", "4a", 0, 0, 0], ["F", "4e", 0, 0.1034, 0.25], ["F", "8f", 0.0216, 0.2998, 0.9613], ["F", "8f", 0.242, 0.0367, 0.6308]], "relaxed_in": "r²SCAN+U (U = 1.7 eV on Mn and 2.5 eV on Fe)", "starting_structure": "a calculated one from the Alexandria database"}, "ground_state": {"method": "r²SCAN+U", "program": "dft", "energy_above_hull_meV_per_atom": 17, "band_gap_eV": 1.7, "magnetic_order": "ferrimagnetic"}, "notes_on_the_results": {"notes": ["Both edges belong to the spin of the positive moments."]}, "run_times": {"this_property": ["HSE06 single point with band energies (14 atoms, 45 k-points, bands at 6 k-points, spin-polarised): 46 s on 16 vCPUs (AMD EPYC)."]}}